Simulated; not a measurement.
{"step": "Ni(Me-amd)2* → Ni(CH3NC(CH3)NCH2)(Me-amd)* + H*", "covered_by": "I*, 6 in the cell, or 3.9 a nm²", "abbreviations": {"Me-amd": "N,N'-dimethylacetamidinate, C4H9N2"}, "face": "NiSi(111)", "about": "Part of a network of reactions for the thermal atomic layer deposition of NiSi on itself. The slab was cut from the crystal at rev-vdW-DF2's lattice (a = 5.156, b = 3.364, c = 5.600 Å), and is 8.2 Å thick, with its lowest 57% of atoms held and Ni and Si outermost. In rev-vdW-DF2 it had the lowest surface energy, by only 1 to 3%, of 39 endings of 9 low-index faces that aren't polar, each in its smallest cell, at chemical potentials midway between those of the film's equilibria with its two neighbouring solids. In rev-vdW-DF2's tests of this slab with Cl, CO and an adatom, a finer k-mesh than the energies' moved an energy of adsorption by up to 0.01 eV (0.8%), a wider cell (where the site was the same) by 0.009 eV (0.7%), and more held layers by 0.03 eV (2.3%), where the percentages are of those energies' mean size.", "method": "Plane-wave PAW DFT in our DFT code. rev-vdW-DF2 made the structures and vibrations, from starts that learned potentials proposed, and r²SCAN+rVV10, optB88-vdW and RPBE are single points on those structures. optB88-vdW is close kin to rev-vdW-DF2, so their agreement shows little. RPBE has no dispersion, so it binds large fragments too weakly, to the slab and to each other. A star marks what is adsorbed. Energies are electronic, with no zero-point energy unless they say so. PET-MAD ran with D3 dispersion. The slab is Ni56Si64, with its lowest 68 atoms held, in a cell of 1.54 nm² by 27.5 Å, with a dipole correction. Its k-mesh is 2×2 shifted for structures and 3×3 shifted for energies, which are extrapolated from a Gaussian smearing of 0.2 eV. Each energy had a search for lower electronic states. rev-vdW-DF2's also tested for a magnet, and the other methods have spin only where it found one. In a bond or a structure the slab's atoms are marked (s) and the layer's (l), and z is from the slab's highest atom under the layer alone. Atoms count as bonded within 1.22 times the sum of their covalent radii plus 0.1 Å, and hollows of different stacking aren't told apart. Wavenumbers are with the slab held still, so by the reduced mass the stretch of a bond to one of its atoms is too low, by up to about half where that atom is much the lighter. The layer is held still too, so the stretch of a heavy atom's bond to one of its light atoms can be several times too low. The layer's copies are spectators, and whatever the equation names is added to them. Every structure has that same count, which stay whole on the slab but are arranged anew, and its energy is taken against the layer alone, as its own search arranged it, which needn't be the lowest way. What is added can squeeze the spectators into the rest of a small cell, which can cost more than on a wide face at this coverage. Only a metal atom that is added, bare or in a complex, may bond to spectators, and not if one of its ligands is their like. Any other bond to one counts as another species, and so as another step. Whether such a layer would form, or last at a process's temperature, isn't tested here. Each reactant and product is at its lowest found, in a cell of its own with the whole layer. But Ni(Me-amd)2* was sought by landing the free molecule, so a lower form may lie behind a barrier. A path may pass through such a form, and the values still count from the given one.", "the_layer_alone_in_rev-vdW-DF2": {"copies_by_their_bonds": {"I to 1 Si": 4, "I to 1 Ni and 1 Si": 2}}, "search": "The learned potential PET-MAD began 18 scans and 40 guesses with the bonds half made, tried tops in 64 further arrangements of the spectators, and refined the lowest. Another search began from a low pose of Ni(Me-amd)2* that DFT had relaxed, and DFT also tried pulling that apart. DFT tried only the lowest few paths, and a lower one may exist. Moves between sites, of the spectators too, are taken to be faster than the step.", "known_errors": ["Against 15 barriers of small molecules on Ru, Rh, Ir and NiAl, derived from measurements (three are those of functionals that match molecular beams, one of them RPBE), the mean absolute error was 0.41 eV (46% of the mean size) in rev-vdW-DF2, 0.50 (55%) in r²SCAN+rVV10, 0.35 (39%) in optB88-vdW and 0.16 (18%) in RPBE. On average rev-vdW-DF2 put the 7 from the gas 0.56 eV (77%) too low, the 5 splittings on the surface 0.29 eV (31%) too low and the 3 recombinations 0.28 eV (22%) too high. In rev-vdW-DF2, 29 differences between them of over 0.2 eV (0.87 on average) were 58% off, and 86% had the right sign. So rev-vdW-DF2 missed our pass mark (0.2 eV and 25%, with differences under 50% off and 85% right in sign). RPBE met it. Trends between faces are barely tested. No measured case had a halogen, a precursor or a large ligand, or was on Mo or a silicide.", "In all 26 whole reactions that were checked against tabulated enthalpies (of metal halides, carbonyls and RuO₄), all four methods put the way from the gaseous precursor to the film too far uphill, by a mean 1.6 to 1.9 eV a molecule (47% to 57% of the mean size). Their spread doesn't show this error, and how it's shared among the steps is unknown.", "That check is of clean faces. Among spectators only two values were checked, water's binding among O on Ru and CO's barrier to burning among O on Rh (with 0.44 of a layer, against the measured 0.5), and the mean absolute error was 0.18 eV (20% of the mean size) in rev-vdW-DF2, 0.33 (37%) in r²SCAN+rVV10, 0.18 (21%) in optB88-vdW and 0.27 (30%) in RPBE. These are too few for a pass.", "A lower arrangement may exist. A fragment that is no step's reactant has seldom had such a start.", "Of 161 random states and tops on covered faces, a search twice as long from another seed found one lower by over 0.1 eV for 29 (18%), by 1.12 eV at most, and only a higher one for 25. It found one for 1 of the 2 that had none.", "In 14 random cases with no spin in the narrower cells, VASP's r²SCAN+rVV10 gave the saddles' heights over their two ends within 0.008 eV of this program's on average (1.0% of their mean size), and 0.04 eV at worst."], "outcome": "The top is a saddle that was converged on DFT's forces, with a negative curvature along its mode. DFT relaxations from its two sides gave the structures before and after it. Those could stop at 0.05 eV/Å, so either may be a shelf and no true minimum.", "top_above_the_reactants_eV": {"covered": {"rev-vdW-DF2": 1.29, "r²SCAN+rVV10": 1.24, "optB88-vdW": 1.4, "RPBE": 1.29, "range": "0.16 eV, 12% of their mean size (0.16 eV without RPBE)"}, "clean": {"rev-vdW-DF2": 1.41, "r²SCAN+rVV10": 1.48, "optB88-vdW": 1.42, "RPBE": 1.4}}, "top_above_the_free_molecule_eV": {"covered": {"rev-vdW-DF2": -2.35, "r²SCAN+rVV10": -2.73, "optB88-vdW": -2.39, "RPBE": 1.07, "range": "3.80 eV, 178% of their mean size (0.38 eV without RPBE)", "signs": "differ, but only by RPBE's"}, "clean": {"rev-vdW-DF2": -3.47, "r²SCAN+rVV10": -3.86, "optB88-vdW": -3.54, "RPBE": -0.96}}, "rise_of_the_top_from_the_clean_face_eV": {"rev-vdW-DF2": 1.12, "r²SCAN+rVV10": 1.13, "optB88-vdW": 1.15, "RPBE": 2.02, "range": "0.90 eV, 66% of their mean size (0.03 eV without RPBE)", "signs": "agree"}, "entrance": "PET-MAD pressed the molecule through the layer onto the slab and lifted it off in several ways, and DFT relaxed only the highest point of the lowest one or two, with the height of its centre held and springs that keep its bonds from stretching far, which can raise it. A point whose layer then moved by over 0.8 Å is passed over, so the easiest way in may be lower. It lay 3.0 Å from the slab, and at -0.60 eV against the free molecule in rev-vdW-DF2. So no clear barrier over the gas was seen, but the potential may hide one further in. The layer moved by up to 0.6 Å in that relaxation, so a point further in may lie higher.", "rates": {"about": "By transition-state theory, at kT/h over the highest in free energy of the top and the two sides, with no tunnelling, diffusion or count of equivalent paths. Where two fragments meet, a constant is per site, and is to be multiplied by both coverages. The adsorbate's atoms vibrate harmonically on a rigid slab, with imaginary modes and those under 50 cm⁻¹ raised to that, which understates the entropy of what is loosely bound. They leave out the layer's own vibrations and the entropy of its arrangements. The products apart have no energy here, so no rise to them is counted.", "°C": [200, 300, 400], "forward": {"rev-vdW-DF2_zero_point_change_to_the_top_eV": -0.15, "rev-vdW-DF2_prefactor_over_the_top_at_300_°C_per_s": "1.4e+12", "log10_rate_constant_per_s": {"rev-vdW-DF2": [0.0, 2.2, 3.7], "r²SCAN+rVV10": [0.5, 2.6, 4.0], "optB88-vdW": [-1.2, 1.1, 2.8], "RPBE": [0.0, 2.1, 3.6], "range": [1.7, 1.5, 1.2], "range_without_RPBE": [1.7, 1.5, 1.2]}}, "from_the_gas": {"about": "Of an ideal gas that is trapped at every collision, and then either leaves or takes this step, on 15 sites a nm². It assumes a free way to where the path begins, which may be a ready hole in the layer, so the real chance may be orders of magnitude lower.", "collisions_per_site_and_s_at_10_Pa": [5300.0, 4800.0, 4500.0], "log10_chance_per_collision_if_the_way_in_is_free": {"rev-vdW-DF2": [0.0, 0.0, 0.0], "r²SCAN+rVV10": [0.0, 0.0, 0.0], "optB88-vdW": [0.0, 0.0, 0.0], "RPBE": [-21.5, -19.5, -18.0], "range": [21.5, 19.5, 18.0], "range_without_RPBE": [0.0, 0.0, 0.0]}}}, "in_rev-vdW-DF2": {"apart": {"Ni(Me-amd)2*": "Ni to 2 Ni and 3 Si; N to 1 Ni; N to 1 Si (×2)"}, "along_the_path": {"before": {"eV_against_the_top_on_the_structures_mesh": -0.92, "parting_C17–H18_Å": 1.1, "bonded": "Ni to 3 Si; N to 1 Si (×2)"}, "top": {"eV_against_the_top_on_the_structures_mesh": 0.0, "parting_C17–H18_Å": 1.67, "bonded": "Ni to 3 Si; N to 1 Si (×2); C to 1 Ni; H to 1 Ni"}, "after": {"eV_against_the_top_on_the_structures_mesh": -0.31, "parting_C17–H18_Å": 2.45, "bonded": "Ni to 3 Si; N to 1 Si (×2); C to 1 Ni; H to 1 Ni and 1 Si"}}, "at_the_top": {"bonds_to_the_slab_Å": {"Ni1–Si(s)": [2.21, 2.24, 2.4], "N6–Si(s)": [1.81], "C17–Ni(s)": [2.1], "H18–Ni(s)": [1.51], "N21–Si(s)": [1.81]}, "own_bonds_Å": {"C2–N6": 1.47, "N6–C7": 1.37, "C7–C8": 1.51, "Ni1–N12": 2.11, "C7–N12": 1.32, "N12–C13": 1.47, "C17–N21": 1.43, "N21–C22": 1.36, "C22–C23": 1.5, "Ni1–N27": 1.97, "C22–N27": 1.31, "N27–C28": 1.46}, "bader_charge_e": -1.54, "bader_charges_e": {"Ni1": 0.01, "C2": 0.31, "N6": -1.41, "C7": 1.01, "C8": 0.0, "N12": -1.11, "C13": 0.32, "C17": 0.2, "N21": -1.43, "C22": 1.03, "C23": 0.01, "N27": -1.12, "C28": 0.34}, "work_function_eV": {"the_layer_alone": 4.93, "with_it": 3.88}, "wavenumbers_cm-1": "874i 85 94 101 103 111 119 120 136 147 168 170 188 204 205 214 226 243 253 261 286 303 304 332 346 361 385 419 488 517 532 542 552 561 632 665 785 815 860 964 987 995 1000 1024 1042 1069 1074 1083 1101 1102 1116 1126 1155 1178 1198 1313 1344 1345 1356 1375 1388 1399 1406 1411 1415 1420 1430 1432 1435 1440 1448 1450 1460 1516 1554 1858 2896 2916 2921 2924 2929 2943 2953 2969 2979 2987 3005 3019 3023 3032 3034 3063 3075", "to_the_nearest_spectators_Å": ["H15–I(l) 2.93", "H10–I(l) 3.10", "H14–I(l) 3.13"], "structure_Å": "Ni1 0.00 0.00 0.92; C2 -2.06 4.25 2.35; H3 -2.96 4.41 2.95; H4 -1.16 4.43 2.97; H5 -2.06 4.99 1.54; N6 -2.02 2.91 1.76; C7 -1.97 1.82 2.58; C8 -2.38 2.03 4.02; H9 -2.18 1.15 4.64; H10 -3.45 2.28 4.08; H11 -1.83 2.88 4.44; N12 -1.60 0.63 2.14; C13 -2.06 -0.53 2.91; H14 -3.13 -0.47 3.13; H15 -1.90 -1.43 2.31; H16 -1.52 -0.66 3.86; C17 2.64 3.10 1.72; H18 1.53 4.16 1.06; H19 3.74 3.16 1.76; H20 2.25 3.62 2.61; N21 2.15 1.76 1.61; C22 1.87 1.00 2.71; C23 2.33 1.46 4.06; H24 1.51 2.01 4.55; H25 2.58 0.61 4.70; H26 3.20 2.11 3.99; N27 1.14 -0.08 2.53; C28 1.04 -1.06 3.60; H29 0.50 -1.94 3.22; H30 2.04 -1.40 3.91; H31 0.50 -0.68 4.48; Si(s) -1.37 0.51 -0.73; Si(s) 1.69 1.36 -0.09; Si(s) 1.42 -1.22 -0.31; Si(s) -2.25 2.71 -0.03; Ni(s) 2.26 3.82 -0.22; I(l) -1.42 -4.33 2.31; I(l) -5.71 3.15 2.14; I(l) -4.86 -2.81 1.98"}}, "doubts": ["Some of these results are doubtful; see the notes after them."], "notes_on_the_results": {"doubts": ["Ni(Me-amd)2*, with the layer, moves an atom of the slab by about 0.93 Å, so it doesn't simply lie on the face as that was cut.", "In rev-vdW-DF2 2 of 4 starts of Ni(Me-amd)2* didn't stay as they were. The lowest of those became Ni(Me-amd)* + Me-amd*, 1.10 eV below the given state, which may be short-lived.", "On PET-MAD 8 of 56 starts of Ni(Me-amd)2* broke up, so it may split where it reaches the slab, as most of those starts put it in a ready hole in the layer. Its state is only the lowest that stayed whole."]}, "run_times": ["a search for a fragment's layers with the learned potential PET-MAD (136 atoms): 3,030 s on 16 vCPUs (AMD EPYC).", "anneals by molecular dynamics, and relaxations with a learned potential, and not DFT (126 atoms): 107 s on one shared H100.", "relaxations with a learned potential, and not DFT (126 atoms): 1 s on one shared H100.", "rev-vdW-DF2 relaxation of a slab in our DFT code, 5 runs (126 atoms): 106 to 418 s each on 16 vCPUs (AMD EPYC, Intel Xeon).", "rev-vdW-DF2 single point on a slab in our DFT code, with a search for lower electronic states, 4 runs (126 to 157 atoms): 160 to 1,051 s each on 16 vCPUs (AMD EPYC, Intel Xeon).", "a search for a fragment's poses with the learned potential PET-MAD (151 atoms): 2,340 s on 16 vCPUs (Intel Xeon).", "a search for a step's saddles with the learned potential PET-MAD, 3 runs (151 to 157 atoms): 2,033 to 4,674 s each on 16 vCPUs (AMD EPYC, Intel Xeon).", "a search for a fragment's poses among spectators with the learned potential PET-MAD (157 atoms): 2,631 s on 16 vCPUs (AMD EPYC).", "rev-vdW-DF2 search for a saddle and its ends in our DFT code, with the learned potential PET-MAD choosing the steps, 3 runs (157 atoms): 1,205 to 4,394 s each on 16 vCPUs (AMD EPYC, Intel Xeon).", "r²SCAN+rVV10 single point on a slab in our DFT code, with a search for lower electronic states, 2 runs (126 to 157 atoms): 626 to 1,291 s each on 16 vCPUs (Intel Xeon).", "optB88-vdW single point on a slab in our DFT code, with a search for lower electronic states, 2 runs (126 to 157 atoms): 107 to 119 s each on 16 vCPUs (AMD EPYC).", "RPBE single point on a slab in our DFT code, with a search for lower electronic states, 2 runs (126 to 157 atoms): 102 to 128 s each on 16 vCPUs (Intel Xeon).", "rev-vdW-DF2 force constants of an adsorbate by finite differences in our DFT code, 6 runs (157 atoms): 969 to 2,513 s each on 16 vCPUs (AMD EPYC, Intel Xeon)."]}